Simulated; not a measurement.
{"step": "Ga–O + H₂ → Ga–H + H–O", "site": "one of the stack's own Ga–O bonds", "place": "2.1 Å into the amorphous InGaZn₄O₇ from interface 1, amorphous InGaZn₄O₇ under amorphous HfO₂", "stack": "amorphous HfO₂ on amorphous InGaZn₄O₇", "series": ["the step X–Y + H₂ → X–H + H–Y (X and Y are the bond's own atoms), at the bonds of one interface in a stack of amorphous HfO₂ on amorphous InGaZn₄O₇, at interface 1, amorphous InGaZn₄O₇ under amorphous HfO₂"], "model": "The clean cell has 263 atoms and is 11.0 × 11.0 Å in the plane. It repeats 14 Å of amorphous InGaZn₄O₇ and 12 Å of amorphous HfO₂, with no vacuum. The periodic stack has 14 Å of amorphous InGaZn₄O₇ and 12 Å of amorphous HfO₂, with two abrupt interfaces and no hydrogen. Both glasses were melted and quenched together, with walls to keep their cations from mixing, on the learned potential NEP89, and then annealed on the learned potential PET-MAD, while a restraint kept the layers from polarising along the normal. This one was chosen from 10 that r²SCAN relaxed, by their energies, gaps, built-in fields and odd coordinations. r²SCAN aged it by keeping whichever of 560 local disturbances lowered it, and relaxed its atoms and its period at a fixed area. It is one model of many possible local structures.", "method": "Plane-wave PAW DFT in our DFT code, with waves that fade out about a cutoff of 510 eV and end at 561, the one k-point (¼, ¼, ¼) and 0.01 eV of Gaussian smearing. A model of springs sketched routes for this step, with its possible partners and the sides from which they meet. A learned potential followed those, and proposed 2 routes. The meta-GGA r²SCAN took a single point at each one's top, and relaxed the ends of each, with all atoms free in a fixed lattice. It ran a climbing-image nudged elastic band of five inner images on 1 of them. The screened hybrid HSE06 then relaxed that route's ends and band again. The values in the double range-separated hybrid HISS are single points on HSE06's structures. The values in r²SCAN+rVV10 and the GGA RPBE are single points on r²SCAN's structures. The periodic images of each stage's fitted dipole are removed by this study's own model of layered dielectrics. Every functional's start, top and end were solved with a search for lower electronic states. This is one step at one site of one model, and another mechanism can be lower. The energies have no vibrations, tunnelling or temperature.", "known_errors": "Against 10 measured activation energies of H₂'s reaction with dangling bonds and of the H's loss, with zero-point terms, HSE06 was 0.35 eV off on average (16% of their size). That missed our marks, but beat predicting no change between like cases. The others' mean misses were: HISS 0.36 eV (17%), r²SCAN 0.39 eV (18%). At the Si and Ge of a channel, its barriers counted from H₂ in the gas were on average 0.33 eV too low (21%), and its energies to free an H atom 0.48 eV too high (18%). Some of the measured barriers count from H₂ dissolved in the oxide, which could move that first error by 0.1 eV (6%) either way. Those are all in Si, SiGe, SiC or SiO₂, and no other material's, passivant's or step's energy was checked. In 162 cases drawn at random, a wider search from another seed found a top over 0.1 eV lower in r²SCAN for 11, by up to 1.05 eV (65% of its barrier). In 124 cases, VASP's r²SCAN barrier on the same structures differed by 0.01 eV on average (0.9%).", "notes": ["In r²SCAN another route's end, with the products placed otherwise, lies 0.40 eV under this one's, so the barrier from there is that much higher.", "The two paths differ in whether In21–O137 changes, so some of the functionals' spread may come from that."], "conventions": "The reaction energy is the end's less the start's. Each is this route's own local minimum, with the reactants or the products side by side, and their lowest form can lie well under it. Atoms keep their numbers in the clean stack, but for added ones and the site's own H, which follow those, and z runs across the layers. Each near atom is given in one periodic image, so a bond may cross the cell's edge. An IAO charge is an atom's charge in our DFT code's intrinsic atomic orbitals.", "bonds_in_HSE06": {"broken": ["Ga9–O122", "Zn29–H265", "Zn40–O138", "H264–H265"], "formed": ["Ga9–O241", "Ga9–H264", "Zn40–O110", "O122–H265"]}, "barrier_eV": {"HSE06": 0.28, "HISS": 0.35, "r²SCAN": 0.25, "r²SCAN+rVV10": 0.25, "RPBE": 0.22}, "reverse_barrier_eV": {"HSE06": 0.44, "HISS": 0.52, "r²SCAN": 0.32, "r²SCAN+rVV10": 0.31, "RPBE": 0.16}, "reaction_energy_eV": {"HSE06": -0.16, "HISS": -0.17, "r²SCAN": -0.06, "r²SCAN+rVV10": -0.06, "RPBE": 0.05}, "eV over the neutral site alone and H₂ in the gas": {"start": {"HSE06": 1.16, "HISS": 1.09, "r²SCAN": 1.09, "r²SCAN+rVV10": 0.98, "RPBE": 1.69}, "top": {"HSE06": 1.43, "HISS": 1.44, "r²SCAN": 1.35, "r²SCAN+rVV10": 1.23, "RPBE": 1.91}, "end": {"HSE06": 1.0, "HISS": 0.92, "r²SCAN": 1.03, "r²SCAN+rVV10": 0.92, "RPBE": 1.75}}, "agreement_of_the_functionals": {"spread_of_the_barrier": "0.13 eV, or 46% of HSE06's barrier", "all_give_the_reaction_energy_one_sign": false}, "paths": {"HSE06": {"distance_along_it_angstrom": [0.0, 0.68, 1.36, 2.08, 3.09, 4.2, 5.08], "uncorrected_energy_eV": [0.0, 0.02, 0.28, 0.09, 0.16, -0.08, -0.16], "lengths_angstrom": {"Ga9–O122": [1.91, 1.91, 1.93, 1.98, 2.09, 2.73, 2.85], "Ga9–O241": [2.65, 2.57, 2.45, 2.2, 2.18, 2.15, 2.13], "Ga9–H264": [2.27, 2.28, 2.37, 2.36, 1.99, 1.72, 1.68], "Zn29–H265": [1.82, 1.84, 2.01, 2.17, 2.26, 2.62, 2.7], "Zn40–O110": [3.0, 3.02, 3.03, 3.0, 2.94, 2.85, 2.26], "Zn40–O138": [2.19, 2.18, 2.15, 2.16, 2.19, 2.31, 3.02], "O122–H265": [1.99, 1.93, 1.27, 0.99, 0.98, 0.98, 0.98], "H264–H265": [0.77, 0.77, 0.94, 1.52, 1.5, 1.36, 1.36]}}, "r²SCAN": {"distance_along_it_angstrom": [0.0, 0.99, 1.61, 2.48, 2.9, 3.89, 4.59], "uncorrected_energy_eV": [0.0, 0.26, 0.14, 0.22, 0.22, -0.03, -0.06], "lengths_angstrom": {"Ga9–O122": [1.91, 1.93, 1.98, 2.09, 2.33, 2.8, 2.84], "Ga9–O241": [2.63, 2.44, 2.24, 2.17, 2.14, 2.12, 2.12], "Ga9–H264": [2.28, 2.39, 2.43, 2.07, 1.91, 1.71, 1.69], "In21–O137": [2.5, 2.51, 2.59, 2.75, 2.79, 2.91, 2.97], "Zn29–H265": [1.8, 2.01, 2.15, 2.25, 2.35, 2.68, 2.7], "Zn40–O110": [2.98, 3.0, 2.97, 2.92, 2.89, 2.78, 2.28], "Zn40–O138": [2.18, 2.15, 2.15, 2.19, 2.22, 2.36, 2.95], "O122–H265": [2.01, 1.26, 1.0, 1.0, 1.0, 0.99, 0.99], "H264–H265": [0.77, 0.95, 1.48, 1.41, 1.36, 1.35, 1.35]}}}, "hydrogen's_vibrations_in_r²SCAN": {"moving_atoms_with_all_others_held": ["H264", "H265"], "harmonic_modes_per_cm": {"start": [425, 508, 635, 965, 1152, 3928], "top": ["249i", 553, 1195, 1238, 1742, 1881], "end": [684, 935, 1073, 1147, 1526, 3097], "H₂ in the gas": [4437]}, "zero_point_energy_to_add_eV": {"barrier": {"H": -0.062, "D": -0.044}, "top_over_H₂_in_the_gas": {"H": 0.13, "D": 0.1}, "reverse_barrier": {"H": -0.115, "D": -0.081}, "reaction_energy": {"H": 0.053, "D": 0.037}}}, "rates": {"about": "Estimates as (kT/h) exp(−barrier/kT), with any zero-point term above, and with no entropy or tunnelling. They are for atoms that already lie as at that end, so the supply of a reactant isn't in them. A barrier under 0.15 eV has none, nor has a path with no top between its ends, or an end that is held or that lies over a dip. The isotope ratio is from the harmonic partition functions of the modes above. An error of 0.1 eV is a factor of 18 at 125 °C, and of 6 at 400 °C.", "forward at 125 °C": {"log10_per_second": {"HSE06": 10.2, "HISS": 9.3, "r²SCAN": 10.5, "r²SCAN+rVV10": 10.5, "RPBE": 10.9}, "spread_in_decades": 1.6, "rate_over_that_with_D_for_every_moving_H": 2.3}, "forward at 400 °C": {"log10_per_second": {"HSE06": 11.5, "HISS": 11.0, "r²SCAN": 11.7, "r²SCAN+rVV10": 11.7, "RPBE": 12.0}, "spread_in_decades": 1.0, "rate_over_that_with_D_for_every_moving_H": 2.0}, "reverse at 125 °C": {"log10_per_second": {"HSE06": 8.8, "HISS": 7.8, "r²SCAN": 10.3, "r²SCAN+rVV10": 10.5}, "spread_in_decades": 2.7, "rate_over_that_with_D_for_every_moving_H": 2.8}, "reverse at 400 °C": {"log10_per_second": {"HSE06": 10.7, "HISS": 10.1, "r²SCAN": 11.6, "r²SCAN+rVV10": 11.7}, "spread_in_decades": 1.6, "rate_over_that_with_D_for_every_moving_H": 2.0}}, "electrons_in_HSE06": {"gap of amorphous InGaZn₄O₇, eV": 2.47, "start": {"iao_charges": {"H264": 0.03, "H265": -0.01, "Ga9": 0.98, "O122": -1.03}}, "top": {"iao_charges": {"H264": -0.29, "H265": 0.19, "Ga9": 0.99, "O122": -0.93}, "localised orbitals over the valence edge of amorphous InGaZn₄O₇": [{"eV": 0.25, "spin": "both", "filling": 1.0, "largest_shares": {"H264": 0.12, "O122": 0.1, "Zn29": 0.08, "O191": 0.08}}]}, "end": {"iao_charges": {"H264": -0.33, "H265": 0.32, "Ga9": 0.85, "O122": -0.96}}}, "ends_in_HSE06": {"start": [{"atom": "H264", "bonds_angstrom": {"H265": 0.768}}, {"atom": "H265", "bonds_angstrom": {"H264": 0.768, "Zn29": 1.816}, "bond_angles_degrees": [84.9]}, {"atom": "Ga9", "bonds_angstrom": {"O92": 1.814, "O83": 1.847, "O91": 1.859, "O122": 1.907}, "bond_angles_degrees": [91.9, 94.4, 98.9, 107.3, 127.7, 127.9]}, {"atom": "O122", "bonds_angstrom": {"Ga9": 1.907, "Zn28": 1.953, "Zn59": 2.173, "In20": 2.192}, "bond_angles_degrees": [91.4, 91.6, 103.8, 114.1, 119.2, 134.2]}], "end": [{"atom": "H264", "bonds_angstrom": {"Ga9": 1.684, "Zn29": 1.84}, "bond_angles_degrees": [156.1]}, {"atom": "H265", "bonds_angstrom": {"O122": 0.979}}, {"atom": "Ga9", "bonds_angstrom": {"H264": 1.684, "O92": 1.841, "O91": 1.853, "O83": 1.944, "O241": 2.128}}, {"atom": "O122", "bonds_angstrom": {"H265": 0.979, "Zn28": 1.951, "Zn59": 2.067, "In20": 2.173}, "bond_angles_degrees": [92.3, 95.5, 96.6, 112.5, 125.3, 128.7]}]}, "near_atoms_in_HSE06_angstrom": {"start": {"H265": [0.13, -0.12, 0.31], "H264": [0.38, 0.07, 1.0], "O122": [-0.11, 0.89, -1.39], "Zn29": [-0.44, -1.65, 1.12], "Ga9": [1.41, 1.52, -0.42], "O68": [-1.45, -1.81, -0.64], "Zn28": [-1.82, 1.5, -0.68], "In20": [-0.6, -0.99, -2.4], "O129": [-2.41, 0.65, 0.94], "O241": [0.6, 1.7, 2.1], "O91": [2.61, 0.53, 0.6], "O116": [1.28, -2.6, 0.45], "Zn46": [2.61, -1.43, 1.16], "Hf167": [-1.35, 1.19, 2.7], "O191": [-0.93, -0.79, 2.83], "O83": [2.46, 1.51, -1.93], "O92": [0.87, 3.23, -0.14], "O230": [-3.35, 0.6, -1.73], "Zn59": [0.65, 1.75, -3.24], "O124": [-0.43, 0.3, -4.08], "Hf169": [2.61, 1.34, 2.75], "Zn34": [4.42, 0.86, -0.27], "O138": [-1.29, -2.41, -3.88], "O217": [3.28, 3.06, 1.53], "Zn53": [2.52, 4.29, 0.2], "Zn40": [-0.18, -1.24, -5.36], "O110": [1.15, 0.81, -7.09]}, "top, those over 0.1 Å from the start": {"H265": [0.0, 0.0, 0.0], "H264": [0.4, -0.26, 0.81], "O122": [-0.15, 0.69, -1.05], "O241": [0.65, 1.73, 2.0], "Hf167": [-1.28, 1.17, 2.63], "O191": [-1.01, -0.8, 2.89], "O83": [2.29, 1.52, -1.99], "Zn59": [0.74, 1.79, -3.34], "O124": [-0.39, 0.33, -3.99]}, "end, those over 0.1 Å from the start": {"H265": [-0.26, 0.53, -0.93], "H264": [0.42, 0.09, 0.15], "O122": [-0.75, 0.87, -1.72], "Zn29": [-0.29, -1.43, 0.92], "Ga9": [1.41, 1.44, 0.06], "Zn28": [-2.21, 1.67, -0.71], "In20": [-0.79, -1.1, -2.63], "O241": [0.74, 1.73, 2.06], "O91": [2.84, 0.52, 0.79], "O116": [1.37, -2.55, 0.43], "Zn46": [2.69, -1.44, 1.24], "Hf167": [-1.26, 1.2, 2.63], "O191": [-0.75, -0.75, 2.72], "O83": [2.06, 1.37, -1.77], "O230": [-3.7, 0.68, -1.63], "Zn59": [0.51, 1.75, -3.1], "O124": [-0.45, 0.3, -4.22], "Hf169": [2.72, 1.3, 2.86], "Zn34": [4.51, 0.83, -0.21], "O138": [-1.6, -2.56, -3.81], "Zn40": [0.02, -0.86, -5.71], "O110": [1.0, 0.72, -7.0]}}, "run_times": ["r²SCAN relaxation in our DFT code (263 atoms): 108 s on 16 vCPUs (AMD EPYC).", "r²SCAN single point with a search for lower states in our DFT code, 4 runs (263 to 265 atoms): 173 to 255 s each on 32 vCPUs (AMD EPYC, Intel Xeon).", "sketches of the reaction's routes from a model of springs: 5 s on 2 vCPUs (AMD EPYC).", "searches for saddles and their ends with a learned potential, and not DFT (265 atoms): 86 s on one shared H100.", "r²SCAN single point in our DFT code, 2 runs (265 atoms): 67 to 68 s each on 16 vCPUs (AMD EPYC).", "r²SCAN relaxation of a reaction's end in our DFT code, 4 runs (265 atoms): 187 to 276 s each on 16 vCPUs (AMD EPYC, Intel Xeon).", "r²SCAN elastic band in our DFT code (265 atoms): 1,158 s on 32 vCPUs (AMD EPYC).", "HSE06 relaxation in our DFT code (263 atoms): 42 s on one H200.", "HSE06 single point with a search for lower states in our DFT code (263 atoms): 1,211 s on 32 vCPUs (AMD EPYC).", "HSE06 relaxation of a reaction's end in our DFT code, 2 runs (265 atoms): 22 to 23 s each on one H200.", "HSE06 elastic band in our DFT code (265 atoms): 138 s on one H200.", "HSE06 single point with a search for lower states in our DFT code, 3 runs (265 atoms): 59 to 67 s each on one H200.", "HISS single point with a search for lower states in our DFT code, 3 runs (265 atoms): 77 to 85 s each on one H200.", "HISS single point with a search for lower states in our DFT code (263 atoms): 1,617 s on 32 vCPUs (AMD EPYC).", "RPBE single point with a search for lower states in our DFT code, 4 runs (263 to 265 atoms): 90 to 195 s each on 32 vCPUs (AMD EPYC, Intel Xeon).", "r²SCAN+rVV10 single point with a search for lower states in our DFT code, 4 runs (263 to 265 atoms): 150 to 268 s each on 32 vCPUs (AMD EPYC, Intel Xeon).", "r²SCAN displacements of hydrogen in our DFT code, 3 runs (265 atoms): 485 to 746 s each on 16 vCPUs (AMD EPYC, Intel Xeon)."]}